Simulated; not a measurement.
{"formula": "KUSe3S", "space_group": "P2_1/m", "property": "effective masses", "method": {"name": "r²SCAN+rVV10 without spin–orbit coupling or phonons, as the bare bands' conductivity masses, averaged over each edge's carriers at 300 K", "program": "The DFT code and BoltzTraP2 26.3.1"}, "notes": ["A carrier's mass is the harmonic mean over directions.", "The distance to the next band is the least at one k-point, among the states within 0.1 eV of the edge.", "The masses are averaged over magnetic domains.", "The moments are held in their order, which a real crystal may have lost at 300 K. Another order, even of nearly the same energy, can halve or double a heavy mass.", "Values are capped at 50 mₑ. A heavier mass is only rough, and the interpolation's noise can make it far too light.", "In reality an actinide's 5f bands are much changed by spin–orbit coupling and by correlation, which are left out, so the figures for any edge that is made of them are only a rough guide.", "The remaining notes are on the crystal's structure and ground state.", "A partly filled 5f shell has several states in r²SCAN, and a calculation can end in one that is up to 0.1 eV per atom above the lowest, with another gap and another ranking of the magnetic orders.", "The ground state's moments on uranium are the spins alone, without the orbital moments that spin–orbit coupling brings. The real moments on uranium, and their order, may be quite different, or they may vanish.", "r²SCAN puts the filled 5f levels of uranium too high and the empty ones too low, so the real gap may be much wider than r²SCAN's.", "With spin–orbit coupling a gap in r²SCAN+rVV10 is usually too narrow, so it needn't be nearer the real one than the gap without.", "r²SCAN+rVV10 can choose the wrong magnetic order, or give one to a crystal that really has none."], "caution": "Some of these results are doubtful; see the notes after them.", "structure": {"cell": {"a": 8.361, "b": 4.035, "c": 10.166, "beta": 108.66}, "sites": [["K", "2e", 0.2384, 0.25, 0.3019], ["U", "2e", 0.6846, 0.25, 0.1849], ["Se", "2e", 0.0905, 0.25, 0.8921], ["Se", "2e", 0.5708, 0.25, 0.8806], ["Se", "2e", 0.6509, 0.25, 0.4312], ["S", "2e", 0.1043, 0.25, 0.677]], "relaxed_in": "r²SCAN+rVV10", "starting_structure": "a calculated one from the Alexandria database"}, "values": {"electron_mass_mₑ": 30, "electron_masses_by_direction_mₑ": {"at 10° from [10−1]": 26, "along b": 27, "at 21° from [101]": 41}, "electron_density_of_states_mass_mₑ": 18, "effective_density_of_conduction_states_at_300_K_per_cm3": 1.8e+21, "distance_to_the_next_conduction_band_of_its_spin_eV": 0.0, "hole_mass_mₑ": 5.9, "hole_masses_by_direction_mₑ": {"along b": 2.1, "at 13° from the normal to the ab plane": 41, "at 13° from a": "over 50"}, "hole_density_of_states_mass_mₑ": 12, "effective_density_of_valence_states_at_300_K_per_cm3": 1.1e+21, "distance_to_the_next_valence_band_of_its_spin_eV": 0.0}, "ground_state": {"method": "r²SCAN+rVV10", "program": "dft", "energy_above_hull_meV_per_atom": 77, "magnetic_order": "antiferromagnetic"}, "notes_on_the_results": {"notes": ["Holes: 2.09 mₑ along b, 40.6 at 13° from the normal to the ab plane and 130 at 13° from a, with a harmonic mean of 5.87. Their density-of-states mass, with all bands and valleys, is 12.2 mₑ. At the edge's own wavevector, the next band of its spin lies 0.02 eV lower. Among the states within 0.1 eV of the edge, that vertical distance falls to zero.", "HSE06 puts a band edge in another valley, so the masses may differ from these.", "The gap of these bands, 0.89 eV, is well under HSE06's, 1.62, so their edges may be other states than the real ones, or have other shapes.", "The magnetic cell is twice as large as the crystal's primitive cell. That folds the bands, so the next band can be the same one, brought from another wavevector.", "A check of the slopes at some points suggests that the interpolation makes the electrons about 13% too heavy.", "The remaining notes are on the crystal's structure and ground state.", "The ground state's band edges weren't searched for again with spin–orbit coupling, so its gap with that may be too wide."], "on_the_method": {"known_error": "We have no test on magnets or on bands as narrow as its electrons' and holes', whose masses depend strongly on the functional, and whose real carriers often hop as small polarons."}}, "run_times": {"this_property": ["r²SCAN+rVV10 single point with band energies, 6 runs (24 atoms, 60 k-points, spin-polarised): from 1.8 min (bands at 2 k-points) to 6.8 min (bands at 320 k-points) on 16 vCPUs (Intel Xeon), summing to 25 min.", "BoltzTraP2, band interpolation and Boltzmann transport (24 atoms, 32 bands, 496 irreducible k-points): 11 s on 4 vCPUs (AMD EPYC).", "Together these used 6.6 vCPU-hours."]}}